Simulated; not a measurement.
{"formula": "Ga4SnSe7", "space_group": "Pc", "property": "relaxed structure and ground state", "method": {"name": "PBE", "program": "dft", "in_general": "The crystal is relaxed with density functional theory in a plane-wave PAW code, using PBE, a GGA functional, with spin. DFT starts from a learned potential's guess (PET-MAD or PET-OMat) where that lies near the starting structure, and from the starting structure too where the guess goes far. A few collinear magnetic orders are tried wherever a moment survives, and the relaxation keeps the starting symmetry unless such an order lowers it. All this is at 0 K, for perfectly ordered crystals, without zero-point energy, spin–orbit coupling, a Hubbard U or long-range dispersion forces."}, "structure": {"cell": {"a": 7.731, "b": 6.839, "c": 13.337, "beta": 106.23}, "sites": [["Ga", "2a", 0, 0.0564, 0], ["Ga", "2a", 0.2468, 0.428, 0.5036], ["Ga", "2a", 0.366, 0.2433, 0.2379], ["Ga", "2a", 0.4992, 0.0673, 0.0008], ["Sn", "2a", 0.8377, 0.35, 0.1915], ["Se", "2a", 0.0887, 0.0526, 0.1917], ["Se", "2a", 0.2104, 0.2398, 0.9222], ["Se", "2a", 0.3773, 0.4228, 0.6887], ["Se", "2a", 0.4809, 0.2689, 0.4327], ["Se", "2a", 0.5991, 0.0426, 0.1925], ["Se", "2a", 0.7298, 0.2607, 0.9563], ["Se", "2a", 0.954, 0.2759, 0.434]], "relaxed_in": "PBE", "starting_structure": "a measured one from the Crystallography Open Database", "before_relaxation": {"space_group": "Pc", "cell": {"a": 7.577, "b": 6.666, "c": 13.023, "beta": 106.68}, "sites": [["Ga", "2a", 0, 0.0616, 0], ["Ga", "2a", 0.2491, 0.4235, 0.5075], ["Ga", "2a", 0.3723, 0.2482, 0.2421], ["Ga", "2a", 0.5039, 0.0732, 0.0023], ["Sn", "2a", 0.8464, 0.3718, 0.1912], ["Se", "2a", 0.09, 0.0601, 0.1941], ["Se", "2a", 0.2121, 0.2449, 0.9241], ["Se", "2a", 0.3688, 0.412, 0.6948], ["Se", "2a", 0.4854, 0.2689, 0.439], ["Se", "2a", 0.6092, 0.056, 0.1958], ["Se", "2a", 0.7288, 0.2666, 0.9505], ["Se", "2a", 0.9546, 0.2755, 0.4351]]}}, "values": {"volume_Å3_per_atom": 28.21, "density_g_per_cm3": 4.66, "formation_energy_eV_per_atom": -0.58, "band_gap_eV": 1.56, "least_direct_gap_eV": 1.61, "magnetic_order": "none"}, "measured": ["Measured at an unlisted temperature: a = 7.577 Å, b = 6.666 Å, c = 13.023 Å and β = 106.68° (Luo et al., Chemistry of Materials, 2014; COD 4001921). The relaxed volume is 7.5% larger. In the measured cell, the relaxed fractional coordinates put every atom within 0.16 Å of its measured place."], "notes_on_the_results": {"notes": ["Relaxed Ga₄SnSe₇: space group Pc, 24 atoms in the primitive cell, 28.21 Å³ per atom, 4.66 g/cm³", "Neighbours: Ga1, Ga2, Ga3 and Ga4 have 4 Se at 2.38 to 2.51 Å [GaSe₄ tetrahedron, angles 101 to 123°]. Sn has 4 Se at 2.80 to 3.15 Å [SnSe₄, all to one side, with angles of 81 to 159°]. Se1, Se5 and Se6 have 2 Ga at 2.42 to 2.47 Å (100 to 106° apart) and 1 Sn at 2.80 to 3.07 Å. Se2 and Se4 have 3 Ga at 2.46 to 2.51 Å. Se3 has 2 Ga at 2.38 and 2.39 Å (103° apart). Se7 has 2 Ga at 2.43 Å (104° apart) and 1 Sn at 3.15 Å. The shortest Ga–Sn distance is 3.65 Å and Ga–Ga 3.75 Å.", "Formation energy: −0.580 eV per atom, from α-Ga (space group Cmce), grey Sn (space group Fd-3m) and trigonal Se (space group P3_121).", "Magnetism: no moments survive from a start with parallel spins.", "Band gap (PBE): 1.56 eV, indirect, from a point near k = (0.37, 0, −0.19) to Γ. The least direct gap is 1.61 eV, at Γ. Here k is in the reciprocal axes of the conventional cell."]}, "run_times": {"this_calculation": ["The learned potential PET-MAD, first guess at the structure, which DFT may not use (24 atoms): 11 s on 4 vCPUs (AMD EPYC).", "PBE single point (24 atoms, 18 k-points, spin-polarised): 39 s on 4 vCPUs (AMD EPYC).", "PBE single point (24 atoms, 60 k-points): 17 s on 16 vCPUs (AMD EPYC).", "PBE relaxation (24 atoms, 18 k-points, 9 steps): 19 s on 16 vCPUs (AMD EPYC).", "PBE single point with band energies (24 atoms, 18 k-points, bands at 60 k-points): 29 s on 16 vCPUs (AMD EPYC).", "PBE single point with band energies, 2 runs (24 atoms, 18 k-points): 31 s (bands at 11 k-points) and 32 s (bands at 16 k-points) on 4 vCPUs (AMD EPYC).", "Together these used 25 vCPU-minutes."]}}